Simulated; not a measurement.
{"formula": "K3Ce2ZrS6", "space_group": "C2/m", "property": "relaxed structure and formation energy", "method": {"name": "r²SCAN+rVV10", "program": "dft", "known_error": "On compounds with a large volume per atom in our tests, it missed measured formation enthalpies by 0.06 eV per atom and volumes by 1.7% on average. Its competing phases and elements may have used any of our builds. Put on one zero, their energies agreed within 0.13 meV per atom in nine of ten, but about one magnetic run in fifty ended in another state."}, "notes": ["A learned potential took the relaxation's first steps, and DFT finished it. No distortion of lower symmetry was looked for, except any that an order of spins or orbitals brings, so the crystal may be unstable against one.", "The hull is built from a list of measured and predicted phases of these elements, in the same method. Most of those were relaxed by a learned potential and then loosely by DFT, which in a few left the potential's cell as it was.", "In our tests the cohesive energies of 22 transition metals missed by 0.4 eV per atom on average, and a compound carries its elements' errors in proportion.", "A label such as K1 counts that element's sites, in the structure's order.", "The formation energy is relative to bcc K, fcc Ce, ω-Zr (lower in r²SCAN+rVV10 than its usual form) and orthorhombic S₈.", "Our list of phases has no other structure of this formula, so none was compared.", "r²SCAN leaves the 4f electron of trivalent Ce at the Fermi level, which can make an insulator a metal. A partly filled 4f shell has several states in r²SCAN, and a calculation can end in one that is up to 0.1 eV per atom above the lowest.", "r²SCAN+rVV10 can give a metal moments that are too large, or that the real one lacks, and can choose the wrong order.", "The moment on Ce is the spin alone, without the orbital moment, which opposes the spin and is usually larger."], "caution": "Some of these results are doubtful; see the notes after them.", "values": {"formation_energy_eV_per_atom": -1.982, "energy_above_hull_meV_per_atom": 41, "cohesive_energy_eV_per_atom": 4.97, "band_gap_eV": 0.0, "states_at_fermi_level_per_eV_per_atom": 0.29, "unenhanced_sommerfeld_coefficient_mJ_per_K2_per_mol_of_atoms": 0.69, "density_g_per_cm3": 3.61, "volume_Å3_per_atom": 26.09, "magnetic_order": "antiferromagnetic", "kind_of_order_is_decided_in_this_method": true, "net_moment_μB_per_formula_unit": 0.0, "dimensions_of_bonding": 3, "is_polar": false, "nearest_neighbours_Å": {"Zr–S": 2.66, "Ce–S": 2.85, "K–S": 3.12}, "neighbours": {"K1": "6 S (4 at 3.12 and 2 at 3.29 Å) [KS₆ octahedron, angles 75 to 105°]", "K2": "6 S (4 at 3.13 and 2 at 3.27 Å) [KS₆ octahedron, angles 75 to 102°]", "Ce": "6 S (2 at 2.85 and 4 at 2.86 Å) [CeS₆ octahedron, angles 81 to 95°]", "Zr": "6 S at 2.66 Å [ZrS₆ octahedron]", "S1": "1 Zr at 2.66 Å, 2 Ce at 2.85 Å and 3 K (2 at 3.13 and 1 at 3.29 Å)", "S2": "1 Zr at 2.66 Å, 2 Ce at 2.86 Å and 3 K (1 at 3.12, 1 at 3.13 and 1 at 3.27 Å)"}, "lowest_mixture_of_other_formulas": [{"formula": "KCeS2", "space_group": "R-3m", "share_of_atoms": 0.667, "formation_energy_eV_per_atom": -2.144, "structure_is_from": "the Materials Project"}, {"formula": "KZrS2", "space_group": "R-3m", "share_of_atoms": 0.333, "formation_energy_eV_per_atom": -1.783, "structure_is_from": "the Materials Project"}], "energy_above_that_mixture_meV_per_atom": 41}, "structure": {"cell": {"a": 7.049, "b": 12.223, "c": 7.642, "beta": 108.02}, "sites": [["K", "2a", 0, 0, 0], ["K", "4g", 0, 0.3309, 0], ["Ce", "4h", 0, 0.1657, 0.5], ["Zr", "2d", 0, 0.5, 0.5], ["S", "4i", 0.2581, 0, 0.7071], ["S", "8j", 0.2245, 0.344, 0.7063]], "relaxed_in": "r²SCAN+rVV10", "before_relaxation": {"source": "a calculated one from the Alexandria database", "space_group": "C2/m", "cell": {"a": 7.02, "b": 12.16, "c": 7.769, "beta": 107.59}, "sites": [["K", "2a", 0, 0, 0], ["K", "4g", 0, 0.3317, 0], ["Ce", "4h", 0, 0.1665, 0.5], ["Zr", "2d", 0, 0.5, 0.5], ["S", "4i", 0.2535, 0, 0.7039], ["S", "8j", 0.2255, 0.3425, 0.7039]]}}, "notes_on_the_results": {"notes": ["The states at the Fermi level are averaged over about 0.1 eV. Its bands overlap so little that this average may be what gives it most of them, so they and the Sommerfeld coefficient are only rough.", "Through its 6 S, Ce shares edges with 3 Ce and 3 Zr. Through its 6 S, Zr shares edges with 6 Ce. That count leaves out K.", "Any gap is under 0.05 eV, as the valence and conduction bands touch or nearly do."]}, "run_times": {"relaxation_and_ground_state": ["The learned potential PET-MAD, first guess at the structure, which DFT may not use (12 atoms): 8 s on 4 vCPUs (AMD EPYC).", "r²SCAN+rVV10 single point (12 atoms, 40 k-points, spin-polarised): 12 min on 4 vCPUs (Intel Xeon).", "r²SCAN+rVV10 single point, 15 runs (spin-polarised): from 61 s (12 atoms, 180 k-points, light settings) to 6.8 min (24 atoms, 80 k-points, light settings) on 16 vCPUs, summing to 47 min.", "r²SCAN+rVV10 single point (24 atoms, 147 k-points, spin-polarised): 5.3 min on 32 vCPUs (Intel Xeon).", "r²SCAN+rVV10 relaxation, 3 runs (spin-polarised): from 5.4 min (24 atoms, 64 k-points, 5 steps) to 11 min (12 atoms, 294 k-points, 4 steps) on 16 vCPUs (Intel Xeon), summing to 25 min.", "r²SCAN+rVV10 relaxation (24 atoms, 64 k-points, spin-polarised, 5 steps): 9.8 min on 32 vCPUs (Intel Xeon).", "r²SCAN+rVV10 single point, 3 runs (light settings): from 12 s (12 atoms, 180 k-points) to 66 s (24 atoms, 90 k-points, spin-polarised) on 16 vCPUs (Intel Xeon), summing to 2.4 min.", "r²SCAN+rVV10 single point with band energies, 5 runs (24 atoms, 147 k-points, spin-polarised): from 4.9 min to 12 min (both of those: bands at 114 k-points) on 16 vCPUs, summing to 36 min.", "Together these used 38 vCPU-hours."]}}